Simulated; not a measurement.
{"formula": "MgTe", "space_group": "P6_3/m", "property": "lattice thermal conductivity", "of": {"temperature_K": 600}, "method": {"name": "the phonons' Boltzmann equation with three-phonon, four-phonon and isotope scattering, and wave-like tunnelling between branches, on forces from r²SCAN+rVV10", "program": "The DFT code, phono3py 4.13 and FourPhonon 1.3, with our own scripts for the force constants", "known_error": "In our tests near 300 K, some in PBEsol, crystals that were too anharmonic for this method or had imaginary modes came out at 0.3 to 4 times the measured value."}, "notes": ["Wavevectors q are in the reciprocal axes of the conventional cell.", "The values leave out spin–orbit coupling.", "The remaining notes are on the crystal's structure and ground state.", "The gap in r²SCAN+rVV10 is typically 20 to 30% too narrow, by our tests.", "With spin–orbit coupling a gap in r²SCAN+rVV10 is usually too narrow, so it needn't be nearer the real one than the gap without."], "caution": "Some of these results are doubtful; see the notes after them.", "structure": {"cell": {"a": 10.948, "c": 4.629}, "sites": [["Mg", "6h", 0.0685, 0.4217, 0.25], ["Te", "6h", 0.0918, 0.6903, 0.25]], "relaxed_in": "r²SCAN+rVV10", "starting_structure": "a calculated one from the Alexandria database"}, "values": {"conductivity_W_per_m_K": null}, "ground_state": {"method": "r²SCAN+rVV10", "program": "dft", "energy_above_hull_meV_per_atom": 101, "magnetic_order": "none"}, "notes_on_the_results": {"notes": ["The conductivity isn't settled, since in displacements as large as thermal motion's at 600 K the cubic forces are 34.0% of the harmonic ones, and we trust force constants of the lattice at rest only up to 30%. Its phonons' widths are on average 4.5% of their frequencies. The fitted force constants give no imaginary phonon.", "The solution itself came to 0.92 W/(m K), as a mean over directions. That and the figures below may be far off, and count as no values. In our tests, crystals that were too anharmonic mostly came out at 0.4 to 0.9 times their measured conductivities, but CuI at 4 times. The force constants were fitted to the forces in 90 randomly displaced supercells, with Born charges found by perturbation theory with r²SCAN.", "By direction, the solution came to 0.66 W/(m K) in the plane of a and b, and 1.45 along c.", "The heat capacity is 1.02 MJ/(m³ K). In displacements as large as classical thermal motion's, the cubic forces are 34% of the harmonic ones. The strongest bonds set that figure, which says little of a loosely held atom. Over all the modes, most of which carry little heat, the phonons' widths are on average 4.5% of their frequencies, and would be 2.5% without four-phonon scattering. Four-phonon collisions make 32% of the scattering of those that carry the heat.", "Half of the heat is carried by phonons below 25 cm⁻¹, and nine tenths below 97, in a spectrum that reaches 303 and whose widest gap runs from 134 to 190. Half is carried by free paths of over 16 nm, in modes that hold 1.2% of the heat capacity. Half is carried by phonons that are faster than 1.5 km/s, and half by those that live longer than 10 ps. These medians follow whichever modes still carry the heat, so more scattering can raise them. Those figures are of the mean over directions. In the worst one, half of the heat is carried by modes that hold 0.21% of the heat capacity, and the carriers' velocities have a median component that way of 1.1 km/s, and their lifetimes a median of 23 ps. In the best, those are 2.5%, 1.2 km/s and 5.1 ps.", "By frequency, in steps of 20 cm⁻¹ from zero, the shares of the heat are 37, 29, 9, 10, 6 and 4%, with 5% above 120. By branch, counted from the lowest at each wavevector, the first 6 carry 18, 24, 15, 4, 5 and 4%, and the other 30 together 30%.", "These are the 8 modes with the largest shares of the heat on this mesh of 735 wavevectors, each with its number of equivalent wavevectors, its frequency, speed and lifetime, and their joint share: branch 2 at q = (1/7, 0, 1/15), ×12, 11 cm⁻¹, 1.6 km/s, 79 ps, 5.5%; branch 2 at q = (1/7, 0, 0), ×6, 8 cm⁻¹, 1.6 km/s, 120 ps, 4.7%; branch 3 at q = (1/7, 0, 0), ×6, 16 cm⁻¹, 3.1 km/s, 31 ps, 4.7%; branch 3 at q = (1/7, 0, 1/15), ×12, 24 cm⁻¹, 3.3 km/s, 14 ps, 4.1%; branch 1 at q = (1/7, 0, 1/15), ×12, 10 cm⁻¹, 1.5 km/s, 55 ps, 3.4%; branch 1 at q = (1/7, 0, 0), ×6, 7 cm⁻¹, 1.4 km/s, 110 ps, 3.1%; branch 3 at q = (0, 0, 1/15), ×2, 18 cm⁻¹, 3.7 km/s, 32 ps, 2.4%; branch 2 at q = (1/7, 1/7, 1/15), ×12, 16 cm⁻¹, 1.7 km/s, 29 ps, 1.8%. The modes nearest Γ also stand for the longer waves that the mesh misses, so their shares, and those of the lowest frequencies, depend on the mesh. The four-phonon rates are sampled at random, so the lifetime and share of a mode that is scattered mostly that way can be far off.", "It would be 51% higher without four-phonon scattering, 1% higher with one isotope of each element, and 1% lower by relaxation times, which treat every collision as resisting the flow. Tunnelling between modes gives 12% of it, or 0.11 W/(m K), which is left out of the shares of the heat above. Our own correction for the longest sound waves, which phono3py's mesh samples poorly, gives 11% of the conductivity. In grains of 100 nm, whose walls scatter every phonon, it is 0.72 W/(m K), or 78% as much. That includes 0.11 W/(m K) of tunnelling, which was calculated again with the walls' scattering added to the modes' widths. Of the heat in those grains, tunnelling aside, half is carried below 34 cm⁻¹ and nine tenths below 106, and the lowest three branches carry 46%. With tunnelling, the conductivity within such a grain is 0.47 W/(m K) along a, 0.47 along b and 1.21 along c. Tunnelling isn't calculated again for the mean values without four-phonon scattering and with one isotope of each element, but is held at 0.11 W/(m K).", "By the fitted force constants, the lowest optical mode at Γ is 32 cm⁻¹, moving the atoms mostly perpendicular to c, with 86% of its kinetic energy on Te and 14% on Mg; and the lowest mode of the waves that double the cell, at M, is 16 cm⁻¹, moving the atoms mostly perpendicular to c, with 86% of its kinetic energy on Te and 14% on Mg. Under 40 cm⁻¹ the fit can be off by tens of cm⁻¹, and can hide a weak instability. A mode can be low because its atoms are heavy, so these shares needn't show which atom is held most loosely.", "At 600 K its phonons are strongly damped. Heat then also shifts their frequencies, which is left out, and can change the value by a third or more.", "A separate calculation of its harmonic spectrum, by frozen waves, found no imaginary mode at its own wavevectors.", "The remaining notes are on the crystal's structure and ground state.", "The crystal lies 101 meV per atom above another structure of this formula, a measured one (COD 1538744) in space group P6_3mc."]}, "run_times": {"this_property": ["Drawing of randomly displaced supercells: 1 s on 4 vCPUs (Intel Xeon).", "r²SCAN+rVV10 single point, 94 runs: from 8 s (48 atoms, 4 k-points) to 70 s (60 atoms, 9 k-points) on 16 vCPUs, summing to 33 min.", "r²SCAN DFPT permittivity and Born charges with their ground state (12 atoms, 45 k-points, further k-points of its own for the field's response): 23 s on 16 vCPUs (AMD EPYC).", "phono3py and FourPhonon, phonon Boltzmann transport with three-phonon scattering and randomly sampled four-phonon processes, after a fit of force constants to given forces (12 atoms, 735 three-phonon q-points): 3.2 min on 16 vCPUs (Intel Xeon).", "Together these used 9.8 vCPU-hours."]}}